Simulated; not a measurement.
{"formula": "ZnNiFe4O8", "space_group": "R3m", "property": "a calculation that gave no result", "of": {"calculation": "magnetocrystalline anisotropy", "settings": {"functional": "r2SCAN", "self-consistent": false}}, "method": {"name": "magnetocrystalline anisotropy, for the crystal as relaxed in r²SCAN+U (U = 2.4 eV on Ni and 2.5 eV on Fe)", "program": "dft"}, "notes": ["The remaining notes are on the crystal's structure and ground state.", "In our tests on oxides, the gap in r²SCAN with a U missed measured ones by 0.5 eV on average, and was about as often too wide as too narrow.", "r²SCAN+U can choose the wrong magnetic order, or give one to a crystal that really has none.", "With a U, an order of the d orbitals can distort a crystal far more than it really does."], "caution": "The crystal's structure or ground state is in some doubt; see the notes after the results.", "structure": {"cell": {"a": 5.955, "c": 14.742}, "sites": [["Zn", "3a", 0, 0, 0], ["Ni", "3a", 0, 0, 0.2526], ["Fe", "3a", 0, 0, 0.6242], ["Fe", "9b", 0.167, 0.833, 0.4586], ["O", "3a", 0, 0, 0.3871], ["O", "3a", 0, 0, 0.8654], ["O", "9b", 0.1532, 0.8468, 0.7109], ["O", "9b", 0.1782, 0.8218, 0.2043]], "relaxed_in": "r²SCAN+U (U = 2.4 eV on Ni and 2.5 eV on Fe)", "starting_structure": "a calculated one from the Materials Project"}, "ground_state": {"method": "r²SCAN+U", "program": "dft", "energy_above_hull_meV_per_atom": 61, "magnetic_order": "ferrimagnetic"}, "notes_on_the_results": {"notes": ["The anisotropy is not settled, since the spins' response to spin–orbit coupling comes out unstable. An unstable response may be the method's fault, or the calculated collinear order may be no minimum.", "The remaining notes are on the crystal's structure and ground state.", "The crystal's structure is within 0.1 Å of space group F-43m.", "The crystal's relaxation began in space group F-43m with 14 atoms in the primitive cell, and didn't keep that symmetry.", "Another structure of this formula, one from the Materials Project in space group R3m, lies 54 meV per atom below the crystal.", "In rougher runs, whose k-points may differ, another magnetic order lies only 1.6 meV per Ni or Fe atom above the one that is given, and has a gap in r²SCAN+U that is about 0.4 eV wider."]}, "run_times": {"this_calculation": ["r²SCAN single point with force-theorem magnetic anisotropy, stopped by an error, 3 runs (14 atoms, 4×4×4 k-mesh, spin-polarised): 23 to 38 s each on 16 vCPUs (AMD EPYC), summing to 92 s."]}}